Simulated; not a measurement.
{"formula": "PtCu6Au", "space_group": "P4/mmm", "property": "orbital make-up of the electronic states", "method": {"name": "r²SCAN, with Löwdin's projections of the states", "program": "our DFT code", "known_error": "In our tests on 61 crystals, our DFT code and VASP agreed within 0.05 eV on a centre and 1 point on a share nine times in ten, but another choice of orbitals often changes a share by 10 to 60% of itself, and typically moves a centre by 0.1 eV, or by 0.3 for an early metal's d and 0.7 for a metal's p."}, "notes": ["Our DFT code projects the states on free atoms' orbitals, made orthogonal by Löwdin's method, and our own script averages over energy, so counts and shares are approximate.", "A shell's centre is the mean energy of the middle 80% of its filled states, over all its element's atoms, and its marks are the means around their 10% and 90% points. Its count includes its share of the bonds, so a formally empty shell has one too.", "Energies are from the Fermi level, and states are counted down to −12 eV. A shell may have gaps between its marks, so its centre is a mean and needn't be a level. Weight in a distant band can pull a mark far out, and the centre too.", "Densities of states are of both spins, and are converged to about 5%, except beside narrow peaks and in dips. Those at the Fermi level are averaged over about 0.1 eV, so beside a steep edge they take in its tail.", "These states are calculated without spin–orbit coupling, which would split Au 5d and Pt 5d."], "caution": "Some of these results are doubtful; see the notes after them.", "structure": {"cell": {"a": 3.714, "c": 7.39}, "sites": [["Pt", "1a", 0, 0, 0], ["Cu", "1c", 0.5, 0.5, 0], ["Cu", "1d", 0.5, 0.5, 0.5], ["Cu", "4i", 0, 0.5, 0.2456], ["Au", "1b", 0, 0, 0.5]], "relaxed_in": "r²SCAN", "starting_structure": "a calculated one from the Alexandria database"}, "values": {"filled_shells": {"Pt 5d": {"electrons_per_atom": 9.3, "centre_eV": -3.27, "lower_mark_eV": -5.3, "upper_mark_eV": -1.0}, "Cu 3d": {"electrons_per_atom": 9.8, "centre_eV": -2.6, "lower_mark_eV": -4.4, "upper_mark_eV": -1.4}, "Au 5d": {"electrons_per_atom": 9.7, "centre_eV": -5.17, "lower_mark_eV": -6.4, "upper_mark_eV": -2.3}}, "states_at_the_fermi_level_per_eV_per_atom": 0.23, "mean_states_per_eV_per_atom_in_ranges_from_the_fermi_level": {"−1.5 to 0 eV": 0.92, "−0.3 to 0 eV": 0.29, "0 to 0.3 eV": 0.2, "0 to 1.5 eV": 0.24}, "shares_at_the_fermi_level_percent": {"Cu 3d": 29, "Pt 5d": 10, "Au 5d": 3, "the rest": 58}, "states_at_the_fermi_level_per_eV_per_atom_of_its_element": {"Pt 5d": 0.19, "Cu 3d": 0.089, "Au 5d": 0.048}}, "ground_state": {"method": "r²SCAN", "program": "our DFT code", "energy_above_hull_meV_per_atom": 0, "magnetic_order": "none"}, "repeats": [{"of": "the analysis of the shells", "report": ["Our own script projected VASP's r²SCAN states of our DFT code's structure on free atoms' orbitals, made orthogonal by Löwdin's method, so counts and shares are approximate.", "Filled states per atom, of the shells that this analysis covers, with their centre, and in brackets their mean energies around the 10% and the 90% mark: Pt 5d, 9.3 electrons at −3.26 eV (−5.33 to −0.98); Cu 3d, 9.8 electrons at −2.60 eV (−4.36 to −1.38); Au 5d, 9.7 electrons at −5.20 eV (−6.36 to −2.31).", "Energies are from the Fermi level, and states are counted down to −12 eV. A shell may have gaps between its marks, and a little weight in a distant band can pull either one far out."]}, {"of": "the analysis of the Fermi level", "report": ["Our own script projected VASP's r²SCAN states of our DFT code's structure on free atoms' orbitals, made orthogonal by Löwdin's method, so counts and shares are approximate.", "States at the Fermi level, per eV and per atom of each element: Pt 5d 0.194, Cu 3d 0.091 and Au 5d 0.048. So the states there are 10% Pt 5d, 29% Cu 3d, 3% Au 5d and 58% in other orbitals.", "All the states, of both spins, per eV and atom: 0.233 at the Fermi level. Below it they average 0.291 over 0.3 eV and 0.908 over 1.5 eV, and above it 0.201 and 0.241.", "Within 1.5 eV of the Fermi level, and averaged over about 0.1 eV, that density is highest (2.61) at the lower end of that range. It is lowest (0.19) at +0.30 eV."]}], "notes_on_the_results": {"notes": ["Within 1.5 eV of the Fermi level the density of states, per eV and atom and averaged over about 0.1 eV, is highest (2.68) at the lower end of that range. Within 1.5 eV of the Fermi level it is lowest (0.19) at +0.30 eV.", "The rest of the states lies in shells that aren't named, such as most elements' outer s, or in no orbital, as between the atoms. At the Fermi level it is so large that the named shells are a poor description. Most metals' empty p shells aren't projected on, so their neighbours' counts and shares take in part of that weight."]}, "run_times": {"this_property": ["Our DFT code, r²SCAN single point with density of states (8 atoms, 500 k-points, 2,916-point k-mesh for the density of states): 15 s on 16 vCPUs (AMD EPYC)."]}}